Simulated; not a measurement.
{"formula": "CaAl2Se2S2", "space_group": "Cccm", "property": "spin–orbit splittings at the band edges", "method": {"name": "r²SCAN with spin–orbit coupling", "program": "dft", "known_error": "In our tests on 11 semiconductors with no atom heavier than tellurium, r²SCAN's split-off energies were typically 5% under the measured ones (in Carrier and Wei, arXiv:cond-mat/0403409), while its gaps are usually too narrow, and its spin splittings have had only one test against measurement (Sakano et al., arXiv:1205.3005)."}, "notes": ["The bands, and so the gap, were made self-consistent with spin–orbit coupling, with no atom moved.", "The crystal has an inversion, which with time reversal keeps every level twofold, so no band's spins are split.", "Coordinates of k are in the reciprocal axes of the conventional cell.", "The remaining notes are on the crystal's structure and ground state.", "The gap in r²SCAN is typically 20 to 30% too narrow, by our tests."], "structure": {"cell": {"a": 6.097, "b": 10.327, "c": 10.559}, "sites": [["Ca", "4a", 0, 0, 0.25], ["Al", "8l", 0.0075, 0.2639, 0], ["Se", "8k", 0.25, 0.25, 0.3289], ["S", "8l", 0.227, 0.0849, 0]], "relaxed_in": "r²SCAN", "starting_structure": "a calculated one, made by putting other elements into a structure from the Materials Project or the Crystallography Open Database and relaxing it with the learned potential PET-OMat"}, "values": {"r²SCAN_gap_without_the_coupling_eV": 3.77, "r²SCAN_gap_with_the_coupling_eV": 3.76, "valence_top_at": "near k = (0, 0.5, 0)", "conduction_bottom_at": "near k = (0, 0, 0.17)", "valence_spin_splitting_meV": 0, "valence_spin_splitting_coefficient_α_eV_Å": 0, "conduction_spin_splitting_meV": 0, "conduction_spin_splitting_coefficient_α_eV_Å": 0}, "ground_state": {"method": "r²SCAN", "program": "dft", "energy_above_hull_meV_per_atom": 15, "magnetic_order": "none"}, "notes_on_the_results": {"notes": ["Without the coupling, neither edge is a threefold level that lies clear of the other bands, so no split-off energy is given."]}, "run_times": {"this_property": ["r²SCAN+SOC single point with band energies (14 atoms, 32 k-points, with a search for the band edges over many further k-points): 17 s on 16 vCPUs (AMD EPYC)."]}}